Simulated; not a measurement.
{"material": "amorphous SiO₂/largely crystalline HfO₂ with an oxide layer of 75% Ta and 25% Gd", "family": "dipole layers between amorphous silica and largely crystalline hafnia", "design": {"dopant": "Gd", "codopant": "Ta", "share": 75}, "added_cations_1e14_per_cm2": {"Gd": 1.81, "Ta": 5.44}, "method": "Learned potentials made this structure. NEP89 quenched the two films, and PET-MAD relaxed them, and then, with every mass set to 25 u, melted the middle of the stack at 5000 K, held it at 3200 K for 4.5 ps, cooled it to 1400 K in 9 ps and then to 100 K, and relaxed it. r²SCAN in VASP at 420 eV (PAW, Γ point, dipole correction) then relaxed it for up to 12 steps, towards 0.12 eV/Å. Atoms tagged 0 stayed where the potentials put them, and those tagged 2 moved as one body. A threshold shift is the vacuum step of a blank, which is the same stack with a layer of HfO₂, less this stack's. The learned potential is poor for open 4f shells, so it melted Y in place of Gd, and only the DFT relaxation tells the two apart. There Gd is trivalent, with its 4f electrons held in the core, so their levels are left out of the gap. Our DFT code has no PAW file of Eu, Gd or Yb with 4f in the core, so VASP calculated these cells. The undoped ones are our DFT code's.", "check_against_measurements": "This method missed its check: for six elements, differences between mean shifts were 0.32 V off, where 0.25 was allowed and predicting no change gives 0.44. That supports a large change's direction, and not its size. The other quantities are unchecked. Measured with Gd alone, in other stacks: about −0.35 V from a cap of unknown dose, though +0.11 V without the gate's silicon overlayer (Caraveo-Frescas et al., Applied Physics Letters, 2012).", "limits": "There is no silicon channel, gate metal or fixed charge, and the layer was put at the interface by hand. The potentials have no explicit long-range electrostatics. PET-MAD's energies favour large dipoles more than r²SCAN's do, so it probably exaggerates differences between layers. The slab's free faces can set its gap. The melt's height is fixed by an assumed volume for each oxide, which the added thickness mostly repeats.", "note": "This is one small glass. Its step scatters from glass to glass by 0.6 to 1.2 V, depending on the layer, so only the mean of many is a prediction. A state's shares are of its weight inside VASP's PAW spheres, and another division would give other shares.", "zero_of_the_shifts": "The blank only adds HfO₂ to HfO₂, which should shift nothing, yet its vacuum step lies 0.26 ± 0.05 V from that of the stack with no layer, for an unknown cause. So the zero of these shifts is unsure by about that much, and those from the blank were mostly more negative than the measured ones. This layer's mean shift is negative from the blank and positive from the stack with no layer, so the calculation doesn't show which way it moves a threshold.", "threshold_shift_of_all_cells_V": {"mean": -0.2, "standard_error": 0.069, "cells": 125, "mean_from_the_stack_with_no_layer": 0.067}, "r2SCAN": {"vacuum_step_hafnia_less_silica_eV": -1.145, "slab_gap_eV": 3.95, "highest_filled_state_shares": {"Si": 0.0, "O": 0.9, "Hf": 0.1, "Ta": 0.0, "Gd": 0.0}, "lowest_empty_state_shares": {"Si": 0.0, "O": 0.12, "Hf": 0.13, "Ta": 0.74, "Gd": 0.02}, "threshold_shift_V": -0.228, "largest_force_left_eV_per_angstrom": 0.566, "dopants": {"Gd": {"effective_coordination_number": 5.68, "oxygen_bond_angstrom": 2.291, "share_of_its_oxygens_on_Si": 0.2, "share_of_its_oxygens_on_Hf": 0.6}, "Ta": {"effective_coordination_number": 4.87, "oxygen_bond_angstrom": 1.931, "share_of_its_oxygens_on_Si": 0.32, "share_of_its_oxygens_on_Hf": 0.48}}, "Si_O_Si_bridges": 42, "oxygens_on_one_Si": 11, "O_O_bonds": 0}, "structure_from_the_learned_potentials": {"cell_angstrom": [10.5, 10.5, 30.0], "elements": "Si Si Si O Si O Si O O O O Si Si Si Si O O Si O Si Si O O Si O Si O O Si O O Si O Si O Si Si O Si Si Si O O O O O O O O Si O O O O Si O O O O O O O O O O O O O O O O O O Hf Hf O O O O O O O O O Hf O O O O O O O O Hf O O O Hf O Hf O O Hf O Hf Hf Hf O O O Hf O O Hf Hf O O Hf O O Hf Hf O O O Hf Hf O O Hf Hf O Hf O O O O Hf Hf O O Hf O O Ta O O Gd O O O O O O O O Ta O O O Ta Ta O Ta O Gd O O Ta O", "tags": "10111100011101110101110110100110100001000111000001010100100100000101011121111211211122212221211122121122112222222211222211212111121121211212122111111111111111111111111111", "positions_angstrom": [[4.248, 7.298, 10.639], [4.583, 10.281, 6.378], [5.157, 7.837, 13.605], [8.782, 10.39, 12.521], [1.707, 5.76, 13.587], [8.309, 4.038, 10.31], [7.96, 3.932, 8.763], [3.571, 0.845, 5.62], [2.392, 4.998, 7.882], [1.691, 2.123, 12.383], [5.667, 6.971, 9.887], [9.729, 6.806, 12.298], [2.43, 1.911, 6.137], [2.39, 0.793, 12.961], [4.429, 3.528, 10.35], [2.806, 0.634, 9.964], [4.439, 0.126, 7.981], [1.822, 3.571, 11.69], [9.932, 1.533, 7.636], [9.318, 3.974, 11.548], [8.381, 1.166, 11.657], [4.387, 7.32, 12.255], [4.771, 2.489, 9.158], [2.281, 9.678, 10.495], [5.394, 4.174, 11.323], [3.667, 1.329, 8.782], [3.174, 6.259, 9.981], [2.744, 3.464, 5.708], [8.448, 7.494, 6.934], [0.691, 4.787, 14.451], [0.912, 9.037, 9.821], [3.612, 7.319, 6.665], [2.484, 4.661, 12.67], [7.721, 10.218, 6.196], [0.664, 5.128, 6.016], [2.115, 6.365, 8.713], [6.062, 6.389, 8.403], [9.039, 2.541, 12.24], [2.249, 4.91, 6.257], [8.604, 1.15, 8.49], [9.87, 1.815, 6.032], [2.838, 3.426, 10.432], [9.119, 7.753, 13.418], [9.44, 7.521, 10.864], [9.361, 3.34, 5.695], [0.924, 1.578, 5.567], [7.606, 2.42, 8.305], [9.434, 7.773, 8.212], [8.337, 8.736, 5.894], [10.342, 7.79, 9.552], [4.711, 6.505, 7.543], [2.01, 9.99, 12.076], [7.852, 10.403, 7.809], [6.752, 1.406, 11.926], [9.651, 4.77, 6.438], [9.295, 4.494, 8.011], [0.679, 6.422, 9.369], [6.132, 10.405, 5.851], [3.072, 6.178, 5.608], [9.033, 5.314, 12.434], [4.128, 8.732, 6.078], [7.008, 7.414, 7.628], [8.808, 6.131, 6.104], [6.715, 4.896, 8.393], [2.352, 7.602, 7.674], [9.846, 2.516, 14.929], [8.712, 0.802, 5.453], [3.576, 8.739, 10.275], [2.51, 1.845, 7.764], [8.796, 0.936, 10.088], [1.77, 0.622, 14.46], [0.381, 4.004, 11.123], [8.566, 1.62, 24.474], [3.226, 6.655, 20.332], [5.724, 8.527, 19.051], [4.242, 6.621, 18.593], [6.405, 9.868, 20.203], [8.536, 3.371, 22.519], [4.466, 1.064, 15.97], [9.765, 5.254, 20.934], [0.881, 8.606, 24.547], [4.036, 8.571, 20.646], [7.394, 1.774, 20.201], [9.317, 0.256, 18.621], [4.69, 5.109, 23.004], [8.569, 8.613, 24.483], [8.533, 10.36, 22.527], [9.312, 6.274, 18.699], [5.81, 3.362, 22.707], [3.32, 1.613, 24.486], [8.539, 6.871, 22.518], [4.075, 10.203, 18.421], [0.566, 6.865, 22.718], [3.403, 3.298, 20.428], [4.435, 1.598, 20.918], [2.066, 4.883, 20.305], [3.321, 8.604, 24.474], [7.28, 6.862, 24.1], [2.197, 1.85, 19.732], [9.946, 5.117, 23.005], [6.598, 3.594, 17.28], [4.551, 5.08, 20.823], [7.274, 3.366, 24.1], [3.287, 6.842, 22.526], [8.36, 6.888, 20.379], [3.295, 0.039, 20.26], [9.946, 8.612, 23.017], [3.28, 10.366, 22.529], [3.281, 3.353, 22.52], [3.319, 5.1, 24.48], [9.946, 1.614, 23.012], [0.879, 1.615, 24.542], [0.876, 5.115, 24.538], [7.277, 10.364, 24.108], [8.388, 7.268, 17.131], [8.862, 5.212, 16.053], [0.558, 3.364, 22.721], [2.031, 10.36, 24.117], [6.13, 8.61, 24.531], [0.559, 10.362, 22.734], [8.592, 3.214, 20.458], [5.854, 5.147, 18.877], [6.125, 5.113, 24.529], [10.278, 8.128, 17.127], [8.566, 5.121, 24.471], [0.436, 5.222, 19.158], [4.882, 2.868, 16.873], [1.078, 0.09, 17.156], [1.016, 4.995, 17.228], [2.029, 6.856, 24.111], [8.314, 10.452, 20.301], [1.552, 7.2, 19.2], [4.689, 1.614, 23.01], [9.342, 8.597, 20.876], [6.127, 1.619, 24.533], [9.914, 1.506, 20.874], [6.339, 6.906, 20.066], [4.697, 8.608, 23.007], [0.374, 1.407, 18.849], [5.805, 10.363, 22.723], [7.781, 8.351, 18.663], [2.03, 3.36, 24.108], [5.812, 6.859, 22.709], [1.418, 9.93, 19.603], [1.195, 8.778, 18.03], [4.001, 1.022, 13.07], [4.379, 3.56, 18.683], [6.718, 4.917, 15.369], [0.564, 2.417, 16.966], [0.816, 6.656, 12.561], [10.076, 3.363, 19.043], [5.549, 8.741, 16.96], [7.77, 8.255, 15.566], [2.691, 8.495, 16.862], [7.397, 4.719, 19.973], [4.372, 4.485, 16.01], [4.161, 9.754, 16.404], [6.573, 6.19, 17.27], [4.295, 8.864, 14.645], [6.791, 0.269, 14.52], [10.399, 4.122, 15.971], [8.102, 9.246, 14.012], [5.502, 6.575, 14.564], [0.265, 0.968, 15.557], [6.041, 2.999, 14.484], [3.909, 6.572, 16.189], [2.561, 6.59, 14.6], [6.478, 8.623, 13.116], [5.805, 1.44, 13.556], [9.483, 10.245, 15.15]]}, "structure_after_r2SCAN": {"cell_angstrom": [10.5, 10.5, 30.0], "elements": "Si Si Si O Si O Si O O O O Si Si Si Si O O Si O Si Si O O Si O Si O O Si O O Si O Si O Si Si O Si Si Si O O O O O O O O Si O O O O Si O O O O O O O O O O O O O O O O O O Hf Hf O O O O O O O O O Hf O O O O O O O O Hf O O O Hf O Hf O O Hf O Hf Hf Hf O O O Hf O O Hf Hf O O Hf O O Hf Hf O O O Hf Hf O O Hf Hf O Hf O O O O Hf Hf O O Hf O O Ta O O Gd O O O O O O O O Ta O O O Ta Ta O Ta O Gd O O Ta O", "tags": "10111100011101110101110110100110100001000111000001010100100100000101011121111211211122212221211122121122112222222211222211212111121121211212122111111111111111111111111111", "positions_angstrom": [[4.237, 7.29, 10.627], [4.583, 10.281, 6.378], [5.03, 7.801, 13.629], [8.714, 10.32, 12.538], [1.652, 5.699, 13.607], [8.328, 4.019, 10.299], [7.96, 3.932, 8.763], [3.571, 0.845, 5.62], [2.392, 4.998, 7.882], [1.72, 2.007, 12.416], [5.662, 6.972, 9.884], [9.715, 6.751, 12.275], [2.43, 1.911, 6.137], [2.367, 0.639, 12.963], [4.432, 3.53, 10.352], [2.8, 0.616, 9.95], [4.439, 0.126, 7.981], [1.817, 3.467, 11.751], [9.932, 1.533, 7.636], [9.304, 3.911, 11.556], [8.327, 1.099, 11.669], [4.309, 7.32, 12.239], [4.771, 2.489, 9.158], [2.274, 9.648, 10.444], [5.426, 4.241, 11.246], [3.667, 1.329, 8.782], [3.171, 6.241, 9.972], [2.744, 3.464, 5.708], [8.448, 7.494, 6.934], [0.586, 4.796, 14.471], [0.9, 9.024, 9.772], [3.612, 7.319, 6.665], [2.446, 4.556, 12.753], [7.721, 10.218, 6.196], [0.664, 5.128, 6.016], [2.115, 6.365, 8.713], [6.062, 6.389, 8.403], [8.951, 2.495, 12.243], [2.249, 4.91, 6.257], [8.604, 1.15, 8.49], [9.87, 1.815, 6.032], [2.855, 3.372, 10.501], [9.089, 7.693, 13.388], [9.43, 7.484, 10.849], [9.361, 3.34, 5.695], [0.924, 1.578, 5.567], [7.606, 2.42, 8.305], [9.434, 7.773, 8.212], [8.337, 8.736, 5.894], [10.335, 7.774, 9.548], [4.711, 6.505, 7.543], [1.97, 9.887, 12.024], [7.852, 10.403, 7.809], [6.697, 1.338, 11.957], [9.651, 4.77, 6.438], [9.295, 4.494, 8.011], [0.677, 6.408, 9.366], [6.132, 10.405, 5.851], [3.072, 6.178, 5.608], [9.012, 5.265, 12.414], [4.128, 8.732, 6.078], [7.008, 7.414, 7.628], [8.808, 6.131, 6.104], [6.715, 4.896, 8.393], [2.352, 7.602, 7.674], [10.153, 2.321, 14.691], [8.712, 0.802, 5.453], [3.575, 8.72, 10.206], [2.51, 1.845, 7.764], [8.76, 0.913, 10.094], [1.796, 0.383, 14.458], [0.376, 3.884, 11.169], [8.456, 1.278, 24.393], [3.108, 6.383, 20.275], [5.656, 8.266, 19.005], [4.175, 6.359, 18.599], [6.396, 9.532, 20.244], [8.426, 3.028, 22.438], [4.333, 0.873, 16.036], [9.666, 4.953, 20.87], [0.772, 8.264, 24.466], [4.04, 8.25, 20.634], [7.616, 1.332, 19.646], [9.761, -0.531, 18.63], [4.581, 4.766, 22.922], [8.46, 8.27, 24.402], [8.424, 10.017, 22.446], [9.173, 5.988, 18.641], [5.701, 3.019, 22.626], [3.211, 1.27, 24.404], [8.429, 6.528, 22.437], [4.159, 9.954, 18.484], [0.456, 6.522, 22.637], [3.376, 3.032, 20.34], [4.389, 1.339, 20.87], [2.013, 4.597, 20.19], [3.212, 8.261, 24.393], [7.17, 6.519, 24.019], [2.197, 1.597, 19.612], [9.836, 4.774, 22.924], [6.552, 3.475, 17.22], [4.467, 4.801, 20.765], [7.165, 3.023, 24.019], [3.177, 6.499, 22.444], [8.274, 6.521, 20.366], [3.306, -0.27, 20.27], [9.836, 8.269, 22.935], [3.171, 10.023, 22.448], [3.172, 3.01, 22.439], [3.21, 4.757, 24.399], [9.837, 1.271, 22.931], [0.77, 1.272, 24.461], [0.767, 4.772, 24.456], [7.168, 10.021, 24.027], [8.313, 7.08, 17.103], [8.766, 4.973, 15.987], [0.449, 3.021, 22.64], [1.921, 10.017, 24.036], [6.021, 8.267, 24.45], [0.45, 10.019, 22.653], [8.512, 2.856, 20.341], [5.8, 4.886, 18.8], [6.015, 4.77, 24.448], [10.236, 7.746, 16.967], [8.457, 4.778, 24.389], [0.354, 5.0, 19.128], [4.869, 2.695, 16.768], [1.275, -0.042, 17.151], [0.922, 4.623, 17.227], [1.92, 6.513, 24.029], [8.314, 9.985, 20.147], [1.398, 6.969, 19.206], [4.58, 1.271, 22.928], [9.306, 8.207, 20.815], [6.018, 1.276, 24.452], [9.829, 1.107, 20.801], [6.325, 6.615, 19.954], [4.588, 8.265, 22.926], [0.388, 1.136, 18.916], [5.696, 10.02, 22.642], [7.725, 8.235, 18.589], [1.92, 3.017, 24.027], [5.702, 6.516, 22.628], [1.513, 9.671, 19.718], [0.886, 8.64, 18.117], [3.984, 0.82, 13.018], [4.362, 3.296, 18.612], [6.602, 4.815, 15.275], [0.057, 2.09, 17.035], [0.801, 6.576, 12.522], [10.148, 3.086, 19.196], [5.302, 8.425, 16.928], [7.69, 8.056, 15.529], [2.508, 8.303, 17.03], [7.279, 4.34, 19.952], [4.295, 4.357, 16.035], [3.912, 9.572, 16.495], [6.503, 6.033, 17.238], [4.138, 8.775, 14.673], [6.794, 0.176, 14.621], [10.297, 3.907, 15.89], [8.031, 9.136, 14.03], [5.399, 6.499, 14.515], [0.275, 0.736, 15.563], [5.85, 2.798, 14.56], [3.845, 6.474, 16.224], [2.482, 6.569, 14.6], [6.361, 8.61, 13.155], [5.749, 1.241, 13.588], [9.42, 10.084, 15.194]]}, "run_times": ["melt and quench of 2 cells with the learned potential PET-MAD, 64 runs (170 atoms): 2,797 to 6,468 s each on 4 vCPUs (AMD EPYC, Intel Xeon).", "r²SCAN relaxation in VASP, 127 runs (170 atoms): 1,144 to 11,300 s each on 16 vCPUs (AMD EPYC, Intel Xeon).", "HSE06 single point in VASP, 4 runs (170 atoms): 1,618 to 2,633 s each on 16 vCPUs (AMD EPYC)."]}